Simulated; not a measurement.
{"title": "First ligand exchange, on β-Si₃N₄(0001) with 6.0 NH₂ and 6.0 NH per nm²: B(OMe)₃ binds at N–H and loses OMe as MeOH", "sort": "first ligand exchange", "process": "Steps of this sort occur in a precursor's half-cycle of atomic layer deposition. These molecules and this surface are one of many combinations that were calculated for comparison, and need not be a working process.", "equation": "N–H* + B(OMe)₃ → N–B(OMe)₂* + MeOH", "notation": "A star marks what is bound to the surface. OMe is methoxo.", "surface": "β-Si₃N₄(0001) with 6.0 NH₂ and 6.0 NH per nm²", "molecules": ["B(OMe)₃, trimethoxyborane", "MeOH, methanol"], "series": [{"series": "on several surfaces: B(OMe)₃ binds at X–H and loses OMe as MeOH", "what_changes": "the surface", "here": "β-Si₃N₄(0001) with 6.0 NH₂ and 6.0 NH per nm²"}, {"series": "on β-Si₃N₄(0001) with 6.0 NH₂ and 6.0 NH per nm²: M(OMe)₃ binds at N–H and loses OMe as MeOH", "what_changes": "the central atom M", "here": "B"}, {"series": "on β-Si₃N₄(0001) with 6.0 NH₂ and 6.0 NH per nm²: BL₃ binds at N–H and loses L as HL", "what_changes": "the ligand L", "here": "OMe"}], "method": {"slab": "The slab was cut from the bulk crystal, with five atomic planes. Its lowest layers are held at the bulk's places, and their cut bonds are capped with H. Its top was annealed with the learned potential PET-MAD-S 1.6, and r²SCAN+rVV10 then chose among several forms. The cell has r²SCAN+rVV10's own lattice constants. The crystal's own narrow channels run straight through the slab, to its held back. For this record DFT relaxed all but the 60 held atoms of the slab's 159 (Si₄₅N₆₉H₄₅), in a periodic cell of 13.16 by 13.16 Å at 120° (1.50 nm²) that is 25 Å high. Any DFT that went into making the slab beforehand, as for its lattice constants, was done in our DFT code, another plane-wave PAW code.", "dft": "Plane-wave PAW DFT in VASP 6.6.1, with a cutoff of 500 eV, the Γ point alone, Gaussian smearing of 0.01 eV and a dipole correction. Each gas is one molecule in a box, at the same cutoff. The PAW datasets are VASP's B_GW, C_GW_new, H_GW, N_GW_new, O_GW_new and Si, whose projectors are applied in real space on slabs. Structures were converged on r²SCAN+rVV10's own forces, to 0.03 eV/Å unless a doubt says otherwise, by our optimiser, in which a learned potential only chooses the next point. Each energy is then a single point from a fresh start, with its total moment held at a whole number. Where a closed shell on a slab had orbitals that polarise easily, or a narrow gap, a start with opposed moments was tried too, and a triplet if that won, if the gap was narrow or, in r²SCAN+rVV10, if one atom had filled and empty levels close together. A molecule with a small gap was tried at other total moments. Other methods began from r²SCAN+rVV10's moments, and on a slab kept an open shell's total. The lowest state is given, and that search can miss a lower one. The values in HSE06-D3(BJ), rev-vdW-DF2 and RPBE are such single points on r²SCAN+rVV10's structures, and not those methods' own minima or saddles. RPBE has no dispersion term, so can put a state that dispersion binds, as it does a large adsorbed molecule, far too high. Short launches in RPBE start each run, seed its spins, and print the charges of r²SCAN+rVV10's orbitals, which they then hold still. Their energies and forces, of which VASP can warn, aren't used.", "search": "Paths were searched with the potential PET-MAD (PET-MAD-S 1.6, learned from r²SCAN without spin), with D3(BJ) added. From 8 choices of reacting atoms it relaxed 217 poses with the bonds half made, tried to climb from 32 of them to saddles, and drove the bonds from 20 other starts, and found 47 paths, repeats included. The choices were of these sorts: at an NH₂ bonded to one Si, with that group's own hydrogen; at an NH bonded to two Si, with that group's own hydrogen; at an NH₂ bonded to one Si, with the proton of a neighbour, an NH bonded to two Si; at an NH bonded to two Si, with the proton of a neighbour, an NH₂ bonded to one Si. A second learned potential made 192 further searches for saddles and relaxed 200 poses of the adsorbed gas. 8 of the lowest paths were then tried in DFT. The record gives one that runs downhill from the gas if there is one, and otherwise the lowest, preferring those without side reactions. Each saddle has a negative curvature in DFT, and was followed down on both sides. A lower path, or another reaction altogether, may exist. Any barrier between the gas and the path's start wasn't searched for in DFT.", "clusters": "A value “on a cluster” is the slab's in HSE06-D3(BJ), plus the named method's less HSE06-D3(BJ)'s on C3H20BN3O3Si3, which is cut from each structure around the reacting atoms, with H on its 8 cut bonds. A gas is its own cluster. Those runs are PySCF's, all-electron and scalar-relativistic (X2C), with density fitting and no counterpoise correction. The functionals are in x2c-TZVPPall with added diffuse functions, and the VV10 and rVV10 terms are evaluated on densities that were converged without them. Whatever the cluster leaves out, such as most of a molecule's binding by dispersion, stays the hybrid's. As a test of the cut, the change from r²SCAN+rVV10 to HSE06-D3(BJ) in the barrier differs by 0.02 eV between cluster and slab, or 2% of that value. In six other cases, ωB97M-V's values on a cluster lay a mean 0.07 eV (6%) from its values on the whole slab in our DFT code, mostly binding more, and 0.19 eV (25%) for one adsorption.", "zero_point_terms": "They are harmonic, from the vibrations of 16 atoms at and around the reacting bonds, with all the others held. Each is for r²SCAN+rVV10's own states, and needn't suit a method whose value is between others. None is given for a value whose free molecule isn't wholly among those atoms. DFT's are from central differences of 0.03 Å, which soften the turning of an X–H, so that a free H₂'s or HF's reads up to about 200i cm⁻¹. "}, "known_errors": ["This sort of step missed our check against measurements. Against 4 measured apparent activation energies, of silanes with silica's OH and of water with Al–CH₃, with zero-point terms added, r²SCAN+rVV10 was off by 0.27 eV on average (31% of their mean size), and too low in 2. On the same structures the error was 0.26 eV (30%) in HSE06-D3(BJ), 0.28 eV (33%) in rev-vdW-DF2, 0.48 eV (56%) in RPBE. Of 5 differences over 0.3 eV between those cases, r²SCAN+rVV10 had the right sign in 3, and was off by 0.45 eV (55%) on average. One reference was measured in supercritical CO₂, and one is our slope through two measured rates. No barrier of a metal precursor, or on a nitride, was checked. As a rough test of energies, one molecule's ligand exchanges in r²SCAN+rVV10 released this share of a whole cycle's measured heat, which includes the film's condensation: 72% for Al₂O₃. These checks, and any counts of repeated searches, are from calculations in our DFT code, another code. On our DFT code's structures for 81 cases, VASP's barriers and energies differed from that code's by a mean 0.016 eV in r²SCAN+rVV10 (1.4% of their mean size), by 0.009 eV or less in HSE06-D3(BJ) and RPBE (under 1%), and by 0.031 eV in rev-vdW-DF2 (3%). In the 38 quickest of 64 cases that were repeated whole, r²SCAN+rVV10's values differed by a median 0.013 eV (1%). But three of those searches ended with another path or site, and had values up to fourfold, or 1.5 eV, apart.", "In 97 random steps of this kind, searched with one potential, a second search with twice the tries found a path more than 0.1 eV lower, or one with no barrier, in 16, where barriers averaged 0.9 eV. Three slower ones hadn't ended, and neither search can find a mechanism that wasn't among its routes.", "In our DFT code, a finer k-mesh moved barriers and reaction energies by under 0.01 eV on average (under 1%), and by 0.17 eV at most.", "Energies are electronic ones, extrapolated to no smearing, with no zero-point, thermal or entropy terms and no spin–orbit coupling. They hold for this slab and coverage, and the slab's size wasn't varied for this case."], "reacting_bonds": {"site_and_mechanism": "at an NH₂ bonded to one Si, with the proton of a neighbour, an NH bonded to two Si", "bonds_to_form": ["H128–O167", "B160–N134"], "bonds_to_break": ["N104–H128"], "pairs_that_the_search_drew_together": ["H140–N104"], "bonds_free_to_break_or_stay": ["B160–O167", "N134–H140"]}, "outcome": "One saddle was found on the path.", "values": [{"quantity": "barrier", "definition": "The energy of the saddle less that of the adsorbed complex. The path itself starts 0.31 eV above the latter, and no barrier between those two was calculated.", "eV": {"r²SCAN+rVV10": 1.14, "HSE06-D3(BJ)": 1.19, "rev-vdW-DF2": 1.13, "RPBE": 1.79, "ωB97M-V on a cluster": 1.28}, "agreement": "The slab's 3 methods with dispersion span 0.06 eV, or 5% of r²SCAN+rVV10's value.", "zero_point_term_to_add_eV": {"r²SCAN+rVV10": -0.1}}, {"quantity": "saddle's energy from the gas", "definition": "The energy of the saddle less that of the reactants apart. It's negative where the saddle lies below the gas's level.", "eV": {"r²SCAN+rVV10": 0.57, "HSE06-D3(BJ)": 0.62, "rev-vdW-DF2": 0.62, "RPBE": 2.06, "ωB97M-V on a cluster": 0.73}, "agreement": "The slab's 3 methods with dispersion agree on the sign, and span 0.05 eV, or 9% of r²SCAN+rVV10's value. RPBE, without dispersion, has the same sign as r²SCAN+rVV10."}, {"quantity": "reverse barrier", "definition": "The energy of the saddle less that of the path's end.", "eV": {"r²SCAN+rVV10": 0.87, "HSE06-D3(BJ)": 0.89, "rev-vdW-DF2": 0.83, "RPBE": 1.32, "ωB97M-V on a cluster": 0.98}, "agreement": "The slab's 3 methods with dispersion span 0.06 eV, or 7% of r²SCAN+rVV10's value.", "zero_point_term_to_add_eV": {"r²SCAN+rVV10": -0.07}}, {"quantity": "largest rise", "definition": "Each method's own largest rise from one state to a later one, between the reactants and the products, among the states that it calculated. In r²SCAN+rVV10 it's from the adsorbed complex to the saddle.", "eV": {"r²SCAN+rVV10": 1.14, "HSE06-D3(BJ)": 1.19, "rev-vdW-DF2": 1.13, "RPBE": 2.06, "ωB97M-V on a cluster": 1.28}, "agreement": "The slab's 3 methods with dispersion span 0.06 eV, or 5% of r²SCAN+rVV10's value.", "zero_point_term_to_add_eV": {"r²SCAN+rVV10": -0.1}}, {"quantity": "adsorption energy", "definition": "The energy of the adsorbed complex less that of the reactants apart. It's negative where the gas binds, before it reacts. Only places near the reacting sites were searched.", "eV": {"r²SCAN+rVV10": -0.57, "HSE06-D3(BJ)": -0.57, "rev-vdW-DF2": -0.51, "RPBE": 0.27, "ωB97M-V on a cluster": -0.55}, "agreement": "The slab's 3 methods with dispersion agree on the sign, and span 0.06 eV, or 11% of r²SCAN+rVV10's value. RPBE, without dispersion, has the opposite sign to r²SCAN+rVV10."}, {"quantity": "reaction energy", "definition": "The energy of the products apart less that of the reactants apart. It's negative where the step releases energy. The surface after was relaxed from this path's end, and may not be in its lowest form.", "eV": {"r²SCAN+rVV10": 0.03, "HSE06-D3(BJ)": -0.06, "rev-vdW-DF2": 0.04, "RPBE": 0.48, "ωB97M-V on a cluster": 0.01}, "agreement": "The slab's 3 methods with dispersion disagree on the sign, and span 0.10 eV."}, {"quantity": "reaction energy before anything leaves", "definition": "The energy of the path's end less that of the reactants apart.", "eV": {"r²SCAN+rVV10": -0.3, "HSE06-D3(BJ)": -0.27, "rev-vdW-DF2": -0.21, "RPBE": 0.75, "ωB97M-V on a cluster": -0.25}, "agreement": "The slab's 3 methods with dispersion agree on the sign, and span 0.09 eV, or 30% of r²SCAN+rVV10's value. RPBE, without dispersion, has the opposite sign to r²SCAN+rVV10."}, {"quantity": "desorption energy of what leaves", "definition": "The energy of the products apart less that of the path's end. It includes the surface's relaxation afterwards, and no barrier to it was searched for.", "eV": {"r²SCAN+rVV10": 0.34, "HSE06-D3(BJ)": 0.22, "rev-vdW-DF2": 0.24, "RPBE": -0.26, "ωB97M-V on a cluster": 0.26}, "agreement": "The slab's 3 methods with dispersion agree on the sign, and span 0.12 eV, or 35% of r²SCAN+rVV10's value. RPBE, without dispersion, has the opposite sign to r²SCAN+rVV10.", "zero_point_term_to_add_eV": {"r²SCAN+rVV10": -0.02}}], "rate_constants": {"about": "log₁₀ of rates in s⁻¹ over one saddle at one site, by harmonic transition-state theory. Each takes its method's energies, and r²SCAN+rVV10's quantum vibrations of the atoms that the zero-point terms cover, with those under 50 cm⁻¹ raised to that. The spread is that of the methods with dispersion. It isn't the whole error, since tunnelling, other paths, anharmonic motion and the other atoms' entropy are left out. None is given where a barrier is too low for the theory, or from a molecule that the method binds by under 3kT. They haven't been checked against measurements, and aren't rates of growth or etching.", "tables": [{"of": "From the adsorbed complex over the saddle. The molecule can desorb instead, so this doesn't rank gases by how readily they react.", "rates": [{"celsius": 100, "log10_per_second": {"r²SCAN+rVV10": -2.2, "HSE06-D3(BJ)": -2.8, "rev-vdW-DF2": -2.1, "RPBE": null, "ωB97M-V on a cluster": -4.1}, "spread_in_decades": 2.0}, {"celsius": 200, "log10_per_second": {"r²SCAN+rVV10": 0.7, "HSE06-D3(BJ)": 0.2, "rev-vdW-DF2": 0.8, "RPBE": null, "ωB97M-V on a cluster": -0.8}, "spread_in_decades": 1.6}, {"celsius": 300, "log10_per_second": {"r²SCAN+rVV10": 2.6, "HSE06-D3(BJ)": 2.2, "rev-vdW-DF2": 2.7, "RPBE": null, "ωB97M-V on a cluster": 1.4}, "spread_in_decades": 1.3}, {"celsius": 400, "log10_per_second": {"r²SCAN+rVV10": 3.9, "HSE06-D3(BJ)": 3.6, "rev-vdW-DF2": 4.0, "RPBE": null, "ωB97M-V on a cluster": 2.9}, "spread_in_decades": 1.1}]}, {"of": "Backwards from the path's end over the saddle. The molecule can desorb instead, so this doesn't rank gases by how readily they react.", "rates": [{"celsius": 100, "log10_per_second": {"r²SCAN+rVV10": -0.1, "HSE06-D3(BJ)": -0.3, "rev-vdW-DF2": 0.5, "RPBE": null, "ωB97M-V on a cluster": -1.5}, "spread_in_decades": 2.0}, {"celsius": 200, "log10_per_second": {"r²SCAN+rVV10": 2.1, "HSE06-D3(BJ)": 1.9, "rev-vdW-DF2": 2.6, "RPBE": null, "ωB97M-V on a cluster": 1.0}, "spread_in_decades": 1.6}, {"celsius": 300, "log10_per_second": {"r²SCAN+rVV10": 3.5, "HSE06-D3(BJ)": 3.4, "rev-vdW-DF2": 3.9, "RPBE": null, "ωB97M-V on a cluster": 2.6}, "spread_in_decades": 1.3}, {"celsius": 400, "log10_per_second": {"r²SCAN+rVV10": 4.5, "HSE06-D3(BJ)": 4.4, "rev-vdW-DF2": 4.8, "RPBE": null, "ωB97M-V on a cluster": 3.7}, "spread_in_decades": 1.1}]}]}, "notes": ["A separate search over sites and conformers found no product of this equation alone that lies more than 0.05 eV below this path's.", "HSE06-D3(BJ)'s exact exchange is on VASP's coarser grid (PRECFOCK = Fast). "], "states": {"about": "All of these are r²SCAN+rVV10's, unless a key names another method. An atom's number is its place in the cell, and a bonded neighbour is any atom within about 1.3 times the sum of the covalent radii, which at a saddle can be a mere contact. Energies count from the surface before the step, with any arriving gas far away. An imaginary wavenumber is from DFT's curvature along a direction that the optimiser's model gave, so its size is roughly a lower limit. Stiff vibrations are the harmonic ones above 1300 cm⁻¹, of the atoms around the reacting bonds alone. A slab's gap and edges are those of the whole thin slab at its k-points, surface states and underside included, so they aren't the material's own. Where a molecule has no bound empty level, its LUMO is a state of its box. The dipole is the whole cell's, and is positive where its positive end is on top. Bader's charges are from VASP's smooth valence density, in basins that critic2 found, and in tests lay up to 0.23 e from those of our DFT code (about 6% of Si's, and 10% of H's). ", "in_order": [{"state": "the surface before the step", "is": "a minimum", "lengths_Å": {"N104–H128": 1.02, "H140–N104": 2.23, "N134–H140": 1.01}, "stiff_vibrations_per_cm": [1527, 3393, 3502, 3603], "bonded_neighbours_Å": {"N104": "H128 1.02, Si68 1.71, Si91 1.71", "H128": "N104 1.02", "N134": "H140 1.01, H137 1.01, Si86 1.73", "H140": "N134 1.01"}, "bader_charges_e": {"N104": -2.02, "H128": 0.47, "N134": -1.67, "H140": 0.46}, "gap_eV": {"r²SCAN+rVV10": 3.7, "HSE06-D3(BJ)": 4.14}, "band_edges_from_the_vacuum_eV": {"r²SCAN+rVV10": {"highest_filled": -4.24, "lowest_empty": -0.54}, "HSE06-D3(BJ)": {"highest_filled": -4.86, "lowest_empty": -0.72}}, "dipole_e_Å": 0.75}, {"state": "the arriving gas", "is": "a molecule of BC₃H₉O₃", "lengths_Å": {"B160–O167": 1.36}, "stiff_vibrations_per_cm": [1377, 1404, 1487, 1490, 1498, 3018, 3087, 3120], "bonded_neighbours_Å": {"B160": "O172 1.36, O162 1.36, O167 1.36", "O167": "B160 1.36, C166 1.42"}, "bader_charges_e": {"B160": 2.37, "O167": -1.38}, "homo_lumo_gap_eV": {"r²SCAN+rVV10": 6.75, "HSE06-D3(BJ)": 7.33}}, {"state": "the adsorbed complex", "is": "a minimum off the path, the lowest that was found with the gas whole, which may lie at another site", "energy_eV": -0.57, "lengths_Å": {"B160–O167": 1.37, "O167–H137": 2.16, "O162–H147": 2.36}, "bonded_neighbours_Å": {"H137": "N134 1.01", "H147": "N143 1.01", "B160": "O172 1.36, O162 1.37, O167 1.37", "O162": "B160 1.37, C161 1.43", "O167": "B160 1.37, C166 1.43"}, "bader_charges_e": {"H137": 0.46, "H147": 0.44, "B160": 2.37, "O162": -1.38, "O167": -1.38, "sum over the atoms from the gas": -0.01}, "gap_eV": {"r²SCAN+rVV10": 3.69, "HSE06-D3(BJ)": 4.1}, "dipole_e_Å": 0.76}, {"state": "the path's start", "is": "a minimum", "energy_eV": -0.27, "lengths_Å": {"H128–O167": 2.49, "B160–N134": 1.65, "N104–H128": 1.02, "H140–N104": 1.76, "B160–O167": 1.45, "N134–H140": 1.05}}, {"state": "the saddle", "is": "a saddle", "energy_eV": 0.57, "lengths_Å": {"H128–O167": 1.24, "B160–N134": 1.5, "N104–H128": 1.31, "H140–N104": 1.03, "B160–O167": 1.6, "N134–H140": 2.04}, "angles_deg": {"N104–H128–O167": 167, "B160–O167–H128": 108, "O167–B160–N134": 107, "H140–N134–B160": 107}, "imaginary_wavenumber_per_cm": 890, "bonded_neighbours_Å": {"N104": "H140 1.03, H128 1.31, Si91 1.78, Si68 1.79", "H128": "O167 1.24, N104 1.31", "N134": "H137 1.02, B160 1.50, Si86 1.70", "H140": "N104 1.03", "B160": "O162 1.44, O172 1.45, O167 1.60, N134 1.50", "O167": "H128 1.24, C166 1.44, B160 1.60"}, "bader_charges_e": {"N104": -1.92, "H128": 0.58, "N134": -1.93, "H140": 0.46, "B160": 2.38, "O167": -1.28}, "gap_eV": {"r²SCAN+rVV10": 4.09, "HSE06-D3(BJ)": 4.61}, "dipole_e_Å": 0.26}, {"state": "the path's end", "is": "a minimum", "energy_eV": -0.3, "lengths_Å": {"H128–O167": 1.0, "B160–N134": 1.43, "N104–H128": 2.77, "H140–N104": 1.01, "B160–O167": 2.98, "N134–H140": 2.46}, "bonded_neighbours_Å": {"N104": "H140 1.01, Si91 1.70, Si68 1.71", "H128": "O167 1.00", "N134": "H137 1.02, B160 1.43, Si86 1.73", "H140": "N104 1.01", "B160": "O162 1.37, O172 1.38, N134 1.43", "O167": "H128 1.00, C166 1.42"}, "bader_charges_e": {"N104": -2.03, "H128": 0.64, "N134": -1.97, "H140": 0.49, "B160": 2.34, "O167": -1.22}, "gap_eV": {"r²SCAN+rVV10": 3.77, "HSE06-D3(BJ)": 4.24}, "dipole_e_Å": 0.63}, {"state": "the surface after the step", "is": "a minimum", "lengths_Å": {"B160–N134": 1.42, "H140–N104": 1.02, "N134–H140": 2.91}, "stiff_vibrations_per_cm": [1354, 1415, 3343, 3406], "bonded_neighbours_Å": {"N104": "H140 1.02, Si68 1.72, Si91 1.72", "N134": "H137 1.02, B160 1.42, Si86 1.74", "H140": "N104 1.02", "B160": "O162 1.38, O172 1.38, N134 1.42"}, "bader_charges_e": {"N104": -2.02, "N134": -2.02, "H140": 0.47, "B160": 2.33}, "gap_eV": {"r²SCAN+rVV10": 3.77, "HSE06-D3(BJ)": 4.23}, "band_edges_from_the_vacuum_eV": {"r²SCAN+rVV10": {"highest_filled": -4.36, "lowest_empty": -0.59}, "HSE06-D3(BJ)": {"highest_filled": -4.95, "lowest_empty": -0.72}}, "dipole_e_Å": 0.65}, {"state": "the leaving gas", "is": "a molecule of CH₄O", "lengths_Å": {"H128–O167": 0.96}, "stiff_vibrations_per_cm": [1367, 1467, 1488, 1501, 2983, 3037, 3109, 3797], "bonded_neighbours_Å": {"H128": "O167 0.96", "O167": "H128 0.96, C166 1.42"}, "bader_charges_e": {"H128": 0.61, "O167": -1.17}, "homo_lumo_gap_eV": {"r²SCAN+rVV10": 6.38, "HSE06-D3(BJ)": 7.05}}]}, "structures": {"about": "Positions in Å of the reacting groups and the atoms that hold them, with the vacuum along +z. The slab is periodic in its plane, so two bonded atoms may be printed a cell apart. The minima and saddles are r²SCAN+rVV10's.", "the path's start": "Si68 2.68 7.39 11.54; Si86 1.51 9.84 12.99; Si91 1.15 5.15 13.02; N104 2.21 6.52 12.93; H128 2.98 6.46 13.60; N134 1.70 8.78 14.45; H137 0.75 8.77 14.83; H140 1.77 7.82 14.02; B160 2.60 8.70 15.83; C161 1.22 10.33 17.00; O162 1.72 9.03 16.93; H163 0.43 10.51 16.25; H164 2.01 11.09 16.85; H165 0.78 10.49 17.99; C166 2.81 6.63 17.15; O167 3.03 7.32 15.94; H168 1.75 6.52 17.38; H169 3.28 7.14 18.00; H170 3.26 5.64 17.06; C171 4.58 9.67 16.75; O172 3.69 9.64 15.65; H173 5.10 8.71 16.87; H174 5.32 10.46 16.59; H175 4.05 9.88 17.69", "the saddle": "Si68 2.68 7.42 11.57; Si86 1.50 9.85 13.05; Si91 1.11 5.10 13.01; N104 2.07 6.60 13.04; H128 2.62 6.74 14.23; N134 1.62 8.96 14.50; H137 0.69 8.66 14.75; H140 1.37 7.30 13.34; B160 2.53 8.57 15.63; C161 1.38 9.81 17.33; O162 1.84 8.56 16.90; H163 0.55 10.18 16.70; H164 2.17 10.57 17.31; H165 1.02 9.71 18.36; C166 2.52 6.08 16.40; O167 2.91 7.03 15.39; H168 1.48 6.23 16.69; H169 3.15 6.22 17.28; H170 2.68 5.07 16.00; C171 4.61 9.07 16.72; O172 3.76 9.32 15.62; H173 5.09 8.08 16.63; H174 5.40 9.84 16.74; H175 4.07 9.10 17.67", "the path's end": "Si68 2.66 7.41 11.56; Si86 1.53 9.83 13.03; Si91 1.16 5.16 13.01; N104 2.13 6.55 12.93; H128 1.56 5.91 15.56; N134 1.82 8.97 14.51; H137 1.16 8.20 14.59; H140 2.66 6.78 13.76; B160 2.45 9.28 15.75; C161 0.50 8.73 17.08; O162 1.86 9.12 16.98; H163 0.35 7.72 16.67; H164 -0.15 9.43 16.54; H165 0.23 8.73 18.13; C166 2.45 5.75 17.32; O167 2.35 6.32 16.02; H168 1.50 5.82 17.87; H169 3.21 6.31 17.87; H170 2.76 4.70 17.27; C171 4.38 10.07 16.99; O172 3.72 9.80 15.76; H173 4.67 9.13 17.48; H174 5.28 10.64 16.76; H175 3.74 10.64 17.67"}, "run_times": ["search for the step's paths with the learned potential PET-MAD and D3(BJ) (175 atoms): 9,277 s on 16 vCPUs (AMD EPYC).", "first guesses at the step's saddles with the learned potential PET-MAD and D3(BJ) (175 atoms): 712 s on 16 vCPUs (AMD EPYC).", "searches for saddles and their ends with a learned potential, and not DFT, 3 runs (175 atoms): 50 to 552 s each on one shared H100.", "relaxations with a learned potential, and not DFT, 2 runs (169 to 175 atoms): 37 to 60 s each on one shared H100.", "checks of the proposed structures with the learned potential PET-MAD and D3(BJ), 2 runs (175 atoms): 68 to 1,668 s each on 8 vCPUs (AMD EPYC).", "search for the lowest product with the learned potential PET-MAD and D3(BJ) (175 atoms): 1,197 s on 16 vCPUs (AMD EPYC).", "single points of a molecule or a capped cluster in HSE06-D3(BJ), ωB97M-V, r²SCAN+rVV10, in a triple-zeta basis, in PySCF, 3 runs (6 to 17 atoms): 24 to 89 s each on 8 vCPUs (AMD EPYC).", "single points of a molecule or a capped cluster in HSE06-D3(BJ), ωB97M-V, r²SCAN+rVV10, in a triple-zeta basis, in PySCF, 4 runs (27 to 33 atoms): 139 to 209 s each on 16 vCPUs (AMD EPYC)."]}